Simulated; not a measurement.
{"material": "amorphous W₅₀B₄₀Ta₁₀", "nominal_atomic_percent": {"B": 40.0, "Ta": 10.0, "W": 50.0}, "how_its_cells_were_made": "The learned potential PET-MAD-S 1.6 cooled 6 melts of about 100 atoms (starting temperature 4500 K) at 120 K/ps, with its pressure corrected to DFT's, to 45% of their starting temperature, and then to 300 K in a few ps. VASP, in r²SCAN at one k-point, without spin, then relaxed each glass's atoms and volume at 0 K. So fast a quench leaves more disorder than a real glass has, and the composition may really crystallise or unmix.", "cell": "Number 5 of 6. One cell's values scatter about the glass's.", "atoms_in_the_cell": {"B": 40, "Ta": 10, "W": 50}, "structure": {"method": "A learned potential's quench, relaxed in r²SCAN by VASP.", "cubic_cell_side_angstrom": 10.73, "positions_angstrom": {"B": [[2.19, 4.28, 1.98], [8.4, 6.04, 7.05], [6.5, 1.24, 6.79], [0.74, 9.4, 8.54], [2.36, 8.4, 2.38], [9.58, 3.41, 9.04], [10.6, 2.55, 7.69], [1.56, 3.12, 7.28], [10.29, 10.34, 5.63], [7.84, 10.45, 3.28], [5.04, 2.36, 6.97], [3.33, 7.02, 2.92], [0.35, 6.88, 6.15], [10.15, 0.72, 4.23], [0.39, 1.94, 0.9], [3.78, 9.66, 6.86], [7.86, 7.25, 3.43], [9.43, 10.25, 0.35], [8.13, 4.53, 6.08], [2.88, 4.08, 3.58], [8.33, 5.33, 0.62], [5.83, 3.62, 2.93], [0.21, 7.36, 0.02], [5.3, 8.94, 8.14], [1.26, 0.61, 1.71], [3.24, 6.78, 9.27], [7.93, 10.2, 10.34], [5.08, 7.54, 5.22], [2.08, 6.79, 6.08], [9.3, 6.56, 8.47], [2.58, 1.19, 4.69], [4.88, 7.59, 9.31], [1.07, 8.64, 10.1], [3.44, 0.08, 3.65], [6.79, 0.62, 9.8], [5.5, 8.94, 1.56], [4.5, 3.56, 10.66], [0.87, 3.75, 0.96], [3.22, 0.68, 9.84], [4.59, 4.04, 4.02]], "Ta": [[6.41, 2.63, 8.85], [3.34, 10.18, 1.34], [7.24, 1.9, 2.57], [1.14, 2.45, 3.16], [6.41, 3.01, 5.08], [5.2, 1.36, 0.4], [9.46, 8.92, 4.01], [9.31, 3.17, 4.38], [1.43, 9.09, 6.35], [9.27, 8.35, 6.82]], "W": [[10.17, 0.29, 7.78], [2.62, 5.09, 7.61], [9.39, 6.93, 1.77], [6.67, 6.82, 0.46], [8.46, 2.54, 7.15], [5.51, 4.64, 7.02], [3.96, 7.49, 0.67], [3.08, 9.16, 9.11], [8.89, 1.48, 10.09], [7.65, 10.28, 8.1], [7.62, 5.05, 2.86], [0.52, 1.74, 5.78], [4.65, 0.62, 5.52], [5.65, 7.42, 3.11], [1.25, 10.27, 3.74], [0.34, 9.07, 1.48], [4.33, 5.1, 1.99], [7.81, 9.11, 1.63], [7.91, 4.84, 9.17], [2.61, 4.88, 10.44], [6.98, 7.32, 8.32], [4.98, 0.39, 8.3], [2.69, 2.28, 0.73], [0.02, 4.92, 2.81], [6.14, 9.21, 6.11], [1.57, 6.47, 1.46], [9.35, 3.33, 1.16], [6.87, 6.49, 5.45], [9.39, 6.14, 4.83], [6.57, 3.88, 0.74], [8.16, 0.5, 5.3], [0.84, 2.8, 9.55], [4.15, 2.06, 3.06], [9.66, 0.65, 2.17], [0.99, 7.08, 8.43], [10.25, 4.75, 7.29], [3.53, 8.8, 4.49], [0.89, 0.17, 10.28], [1.16, 7.28, 3.96], [3.56, 2.82, 8.71], [3.71, 5.87, 4.82], [5.66, 10.37, 3.25], [4.08, 7.33, 7.16], [5.07, 5.36, 9.47], [2.3, 0.73, 7.63], [10.37, 5.32, 10.26], [9.35, 8.5, 9.68], [5.93, 9.32, 10.24], [3.3, 3.03, 5.69], [1.19, 4.76, 5.21]]}}, "density": {"method": "The volume that VASP's r²SCAN gave after the learned potential's quench.", "known_error": "Against 31 measured amorphous metals it was 3% high on average, and its root-mean-square error in a change was 9%.", "g_per_cm3": 15.4}, "resistivity": {"method": "Calculated by the Kubo–Greenwood formula, in r²SCAN without spin, by our plane-wave PAW DFT code, at 500 eV on a shifted 3×3×3 mesh. The formula's delta function is broadened to a half-width of 0.1 eV at 1/e of its height. The conductivity is averaged over the axes. The structure is VASP's relaxed one, with no thermal motion, so the temperature enters only by the Fermi function. Spin–orbit coupling, localisation beyond the cell, and a real sample's impurities, voids and surfaces are left out.", "known_error": "It narrowly missed our bar on 93 measured amorphous metals with under 40% of Mn, Fe and Co. It was about 10% low on average, and the root-mean-square error of the logarithm was 26% (32% among films), against 53% for one constant. By a split made afterwards, the 71 that are based on transition metals give 21% against 28%, with 83% of clearly different pairs in the right order, where our bar is 85%. All ten that measure over 300 µΩ cm came out at 0.4 to 0.7 of that. Only one of the 93 held nitrogen, and none was a boride or phosphide of an early transition metal.", "cautions": ["Some of these results are doubtful; see the notes after them."], "at_300_k_microohm_cm": 197.0, "at_other_broadenings_microohm_cm": {"0.05 eV": 234.0, "0.2 eV": 176.0, "0.4 eV": 166.0}, "notes_on_the_results": {"cautions": ["In this cell, the program found no broadening at which the conductivity is level at 300 K.", "Among the checked alloys that were calculated at 100 to 200 µΩ cm, one constant did as well as this method (22%), so a small difference from another such alloy may not be real."]}}, "density_of_states": {"method": "Our sums over the same levels, in r²SCAN without spin, by our plane-wave PAW DFT code, each broadened by exp(−x²/s²) with s = 0.15 eV, and counting both spins.", "known_error": "It wasn't checked against measurements. A measured Sommerfeld coefficient is larger than the bare one, by the electrons' coupling to vibrations and spins.", "at_the_fermi_level_per_ev_and_atom": 0.39}, "run_times": ["r²SCAN ground state and Kubo–Greenwood sums in our DFT code (100 atoms): 151 s on 16 vCPUs (AMD EPYC)."]}